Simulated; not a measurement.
{"formula": "BaSmTcN4", "space_group": "P2_1/m", "property": "band gap", "method": {"name": "HSE06, without phonons or spin–orbit coupling", "program": "our DFT code", "known_error": "In our tests on six semiconductors with 4f electrons in the core, HSE06's gap was narrower than the measured one, mostly an edge of absorption, by 0.35 eV on average and by up to 0.6."}, "notes": ["HSE06's band edges were sought on its k-mesh, at points where the ground state's bands lie at or near their edges, and where its own levels pointed to a narrower gap. So a place that symmetry doesn't fix is usually taken from those bands, and is only rough.", "Real 4f levels can lie within the gap, and absorb light below it.", "Coordinates of k are in the reciprocal axes of the conventional cell.", "The remaining notes are on the crystal's structure and ground state.", "Sm is calculated as trivalent, with its 4f electrons held in the core, so their moment and levels are left out. Its PAW file is pslibrary's, regenerated with an added f projector that was set by agreement with VASP.", "Sm's empty 4f level may really lie below the conduction band, and narrow the gap."], "values": {"band_gap_eV": 2.67, "gap_type": "indirect", "valence_top_at": "zone-boundary point k = (0.5, 0, 0)", "conduction_bottom_at": "Γ", "least_direct_gap_eV": 2.73, "least_direct_gap_at": "near k = (0.2, 0, 0)"}, "structure": {"cell": {"a": 5.978, "b": 5.861, "c": 7.419, "beta": 106.83}, "sites": [["Ba", "2e", 0.2178, 0.25, 0.4284], ["Sm", "2e", 0.2889, 0.25, 0.9515], ["Tc", "2e", 0.746, 0.25, 0.8287], ["N", "2e", 0.9328, 0.25, 0.0619], ["N", "2e", 0.9323, 0.25, 0.6758], ["N", "4f", 0.4516, 0.5085, 0.207]], "relaxed_in": "r²SCAN", "starting_structure": "a calculated one from the Alexandria database"}, "ground_state": {"method": "r²SCAN", "program": "our DFT code", "energy_above_hull_meV_per_atom": 0, "band_gap_eV": 1.99, "magnetic_order_without_4f_moments": "none"}, "run_times": {"this_property": ["Our DFT code, HSE06 single point with band energies (14 atoms, 40 k-points, bands at 6 k-points): 2.8 min on 16 vCPUs (Intel Xeon)."]}}